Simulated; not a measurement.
{"formula": "C18H14BrNO2S", "space_group": "P-1", "property": "refractive index and optical absorption", "method": {"name": "r²SCAN+rVV10 by independent particles, moved to HSE06's gap, without excitons, local fields, phonons or spin–orbit coupling", "program": "dft", "known_error": "In our tests on three crystals of molecules or rare-gas atoms the refractive index was 6 to 9% too high, partly because their relaxed cells are denser than the measured ones."}, "notes": ["Local fields, which are strong in a molecule or a molecular ion, would lower the index most along its bonds, and can halve the birefringence, though they hardly changed a carbonate's.", "The onsets rest on HSE06's gap, which is too narrow in such crystals, and leave out excitons, which lower a real edge and so take back much of that error, or reverse it. In our two tests, that gap lay 0.3 and 0.4 eV above the measured edge of absorption.", "Coordinates of k are in the reciprocal axes of the conventional cell.", "The remaining notes are on the crystal's structure and ground state.", "In a crystal of molecules, the gap in r²SCAN+rVV10 was typically 35 to 45% narrower than by G₀W₀ in our tests."], "structure": {"cell": {"a": 9.557, "b": 9.039, "c": 9.617, "alpha": 99.44, "beta": 110.13, "gamma": 92.61}, "sites": [["C", "2i", 0.0308, 0.2376, 0.4242], ["C", "2i", 0.0526, 0.2131, 0.2825], ["C", "2i", 0.1047, 0.8409, 0.3324], ["C", "2i", 0.1102, 0.8248, 0.5909], ["C", "2i", 0.1119, 0.4948, 0.9063], ["C", "2i", 0.1475, 0.3133, 0.5686], ["C", "2i", 0.1841, 0.2669, 0.2503], ["C", "2i", 0.1769, 0.843, 0.2299], ["C", "2i", 0.1947, 0.4883, 0.7982], ["C", "2i", 0.1845, 0.8303, 0.482], ["C", "2i", 0.2145, 0.1836, 0.1298], ["C", "2i", 0.2746, 0.4017, 0.3299], ["C", "2i", 0.3308, 0.8375, 0.2791], ["C", "2i", 0.3328, 0.2332, 0.0907], ["C", "2i", 0.3401, 0.8265, 0.528], ["C", "2i", 0.394, 0.45, 0.2912], ["C", "2i", 0.423, 0.3663, 0.1712], ["C", "2i", 0.4144, 0.8307, 0.4274], ["H", "2i", -0.0149, 0.8487, 0.2953], ["H", "2i", 0.0082, 0.546, 0.8654], ["H", "2i", 0.0856, 0.3826, 0.9242], ["H", "2i", 0.1145, 0.8485, 0.1133], ["H", "2i", 0.144, 0.0802, 0.0663], ["H", "2i", 0.1827, 0.5624, 1.0152], ["H", "2i", 0.2307, 0.6009, 0.7872], ["H", "2i", 0.2505, 0.4715, 0.4201], ["H", "2i", 0.2919, 0.4255, 0.8304], ["H", "2i", 0.3538, 0.1677, -0.0036], ["H", "2i", 0.4044, 0.817, 0.6431], ["H", "2i", 0.4639, 0.5541, 0.3534], ["H", "2i", 0.4657, 0.1742, 0.5373], ["H", "2i", 0.5146, 0.4056, 0.1398], ["O", "2i", 0.0931, 0.4142, 0.6488], ["O", "2i", 0.2767, 0.2852, 0.6079], ["N", "2i", 0.0634, 0.8623, 0.8332], ["S", "2i", 0.1994, 0.909, 0.7761], ["Br", "2i", 0.4298, 0.838, 0.1385]], "relaxed_in": "r²SCAN+rVV10", "starting_structure": "a measured one from the Crystallography Open Database"}, "values": {"refractive_index_at_long_wavelengths": 1.86, "electronic_permittivity": 3.45, "refractive_index_at_589_nm": 1.93, "refractive_index_at_589_nm_by_polarisation": {"at 20° from b": 1.64, "at 53° from c": 1.94, "at 30° from a": 2.17}, "birefringence_at_long_wavelengths": 0.44, "birefringence_at_589_nm": 0.524, "abbe_number": 16, "onset_of_direct_absorption_at_1_per_μm_eV": 3.93, "onset_above_band_gap_eV": 0.02, "onset_of_direct_absorption_at_10_per_μm_eV": 3.96, "direct_absorption_at_589_nm_per_μm": 0, "efficiency_of_an_ideal_solar_cell_0.5_μm_thick_by_direct_absorption_percent": 0.1}, "ground_state": {"method": "r²SCAN+rVV10", "program": "dft", "energy_above_hull_meV_per_atom": 239, "magnetic_order": "none"}, "notes_on_the_results": {"notes": ["Every transition is moved up by 0.72 eV, which makes the least direct gap 3.93 eV, as in HSE06. That is also its band gap, to within 0.02 eV.", "The transition across r²SCAN+rVV10's least direct gap, at the zone-boundary point k = (0.5, 0.5, −0.5), is forbidden or nearly so: its Kane energy 2|p|²/m is under 0.01 eV. The first transition at that point whose mean Kane energy is 1 eV or more lies 0.06 eV higher. But absorption is strong just above that gap, so the transition across the least direct gap doesn't describe the edge.", "Some polarisation reaches 1 per μm at 3.93 eV, and at 4.49 eV all of them do, a spread of 0.56 eV. The first polarisation lies nearly perpendicular to the ab plane and the last at 36° from b, 61° apart.", "Up to 11 eV, the mean ε₂, smoothed by 0.1 eV, has 7 peaks, of which the lowest in energy and the most prominent are 3.3 at 4.1 eV, 3.4 at 4.3 eV, 3.1 at 4.7 eV and 3.3 at 5.6 eV.", "The remaining notes are on the crystal's structure and ground state.", "Its volume ends 7% smaller than in the measured structure from which it began. The calculation leaves out thermal and zero-point expansion."]}, "run_times": {"this_property": ["HSE06 single point with band energies (74 atoms, 8 k-points, bands at 5 k-points): 54 s on 32 vCPUs (Intel Xeon).", "r²SCAN+rVV10 single point with independent-particle optics (74 atoms, 3×3×3 k-mesh, 298 bands, k·p interpolation between the k-points): 89 s on 16 vCPUs (Intel Xeon).", "r²SCAN+rVV10 single point with independent-particle optics (74 atoms, 3×3×3 k-mesh, 1 k-point for the optics, 105 empty bands): 53 s on 16 vCPUs (Intel Xeon).", "Together these used 67 vCPU-minutes."]}}